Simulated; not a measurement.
{"formula": "KNiScCl6", "space_group": "P312", "property": "refractive index and optical absorption", "method": {"name": "r²SCAN+U+rVV10 by independent particles, moved to HSE06's gap, without excitons, local fields, phonons or spin–orbit coupling", "program": "dft", "known_error": "We have no test on magnets, and in our tests on 54 other crystals with direct gaps over 1.2 eV, it missed the refractive index measured below the gap by 3% on average."}, "notes": ["In a magnet one shift for all transitions is crude, and those within an ion's own shell, which colour many such crystals, are missing.", "The onsets share the error of HSE06's gap. In our tests on 44 magnetic insulators of 3d metals, HSE06 missed the measured gap, mostly an edge of absorption, by 0.7 eV on average, and was usually too wide.", "The remaining notes are on the crystal's structure and ground state.", "In our tests on five chlorides and bromides, the gap in r²SCAN with a U was up to 1.5 eV too narrow.", "r²SCAN+U+rVV10 can choose the wrong magnetic order, or give one to a crystal that really has none."], "caution": "The crystal's structure or ground state is in some doubt; see the notes after the results.", "values": {"refractive_index_at_long_wavelengths": 1.74, "electronic_permittivity": 3.03, "refractive_index_at_589_nm": 1.77, "refractive_index_at_589_nm_by_polarisation": {"across c": 1.78, "along c": 1.75}, "birefringence_at_long_wavelengths": 0.03, "birefringence_at_589_nm": 0.035, "abbe_number": 32, "onset_of_direct_absorption_at_1_per_μm_eV": 4.91, "onset_above_band_gap_eV": 0.33, "onset_of_direct_absorption_at_10_per_μm_eV": 5.02, "direct_absorption_at_589_nm_per_μm": 0, "efficiency_of_an_ideal_solar_cell_0.5_μm_thick_by_direct_absorption_percent": 0.0}, "structure": {"cell": {"a": 6.343, "c": 6.8}, "sites": [["K", "1a", 0, 0, 0], ["Ni", "1d", "1/3", "2/3", 0.5], ["Sc", "1f", "2/3", "1/3", 0.5], ["Cl", "6l", 0.0085, 0.3721, 0.7058]], "relaxed_in": "r²SCAN+U+rVV10 (U = 2.4 eV on Ni)", "starting_structure": "a calculated one from the Alexandria database"}, "ground_state": {"method": "r²SCAN+U+rVV10", "program": "dft", "energy_above_hull_meV_per_atom": 18, "magnetic_order": "ferromagnetic", "kind_of_order_is_decided_in_this_method": false}, "notes_on_the_results": {"notes": ["Every transition is moved up by 1.09 eV, which makes the least direct gap 4.91 eV, as in HSE06. The band gap in HSE06 is 4.58 eV, and without a phonon or the flip of a spin nothing is absorbed between the two.", "The transition across r²SCAN+U+rVV10's least direct gap, at M, is weak: its Kane energy 2|p|²/m is 0.12 eV, as a mean over polarisations (0.08 across c and 0.20 along c). The first transition at that point whose mean Kane energy is 1 eV or more lies 1.25 eV higher.", "The polarisations' onsets lie close together: their spread, from where one reaches 1 per μm to where all do, is 0.02 eV.", "Up to 12 eV, the mean ε₂, smoothed by 0.1 eV, has 5 peaks, of which the lowest in energy and the most prominent are 3.0 at 6.1 eV, 2.9 at 7.4 eV, 3.1 at 8.0 eV and 3.8 at 11.1 eV.", "The remaining notes are on the crystal's structure and ground state.", "The magnetic order is undecided, since the lowest states are too close to rank with confidence."]}, "run_times": {"this_property": ["HSE06 single point with band energies (9 atoms, 3×3×3 k-mesh, bands at 7 k-points, spin-polarised): 57 s on 16 vCPUs (Intel Xeon).", "r²SCAN+U+rVV10 single point with independent-particle optics (9 atoms, 192 k-points, 95 bands, k·p interpolation between the k-points, spin-polarised): 2.3 min on 4 vCPUs (Intel Xeon).", "r²SCAN+U+rVV10 single point with independent-particle optics (9 atoms, 192 k-points, 1 k-point for the optics, 32 empty bands, spin-polarised): 2.0 min on 4 vCPUs (Intel Xeon).", "Together these used 32 vCPU-minutes."]}}